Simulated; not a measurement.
{"formula": "La2ScIr4Si3", "space_group": "P-4m2", "property": "electric field gradients and quadrupole couplings", "method": {"name": "r²SCAN", "program": "dft", "known_error": "These runs use's own PAW data, which differ from the ground state's."}, "notes": ["The gradients are for atoms at rest. Vzz is the tensor's principal value of largest size. A coupling is the size of eQVzz/h, for the isotope's tabulated quadrupole moment Q (Stone, IAEA, INDC(NDS)-0833, 2021). A site's number counts its element's sites in the structure's order.", "Spin–orbit coupling is left out, which can move the gradients at and beside Ir. In our tests it moved some heavy elements' by next to nothing, and Bi's in Bi₂Se₃ by over half."], "caution": "Some of these results are doubtful; see the notes after them.", "structure": {"cell": {"a": 4.158, "c": 10.644}, "sites": [["La", "2g", 0, 0.5, 0.2574], ["Sc", "1a", 0, 0, 0], ["Ir", "1c", 0.5, 0.5, 0.5], ["Ir", "1d", 0, 0, 0.5], ["Ir", "2g", 0, 0.5, 0.8506], ["Si", "1b", 0.5, 0.5, 0], ["Si", "2g", 0, 0.5, 0.6191]], "relaxed_in": "r²SCAN", "starting_structure": "a calculated one from the Alexandria database"}, "values": {"sites": {"La": {"Vzz_1e21_V_per_m2": 8.22, "asymmetry": 0.91, "isotope": "139La", "quadrupole_coupling_size_MHz": 40.9, "highest_NQR_line_MHz": 7.99}, "Sc": {"Vzz_1e21_V_per_m2": 2.34, "asymmetry": 0.0, "isotope": "45Sc", "quadrupole_coupling_size_MHz": 12.5, "highest_NQR_line_MHz": 2.67}, "Ir1": {"Vzz_1e21_V_per_m2": 12.1, "asymmetry": 0.0, "Vzz_axis": "along c", "isotope": "191Ir", "quadrupole_coupling_size_MHz": 239, "highest_NQR_line_MHz": 119}, "Ir2": {"Vzz_1e21_V_per_m2": 5.41, "asymmetry": 0.0, "Vzz_axis": "along c", "isotope": "191Ir", "quadrupole_coupling_size_MHz": 107, "highest_NQR_line_MHz": 53.3}, "Ir3": {"Vzz_1e21_V_per_m2": 45.6, "asymmetry": 0.09, "Vzz_axis": "at right angles to c", "isotope": "191Ir", "quadrupole_coupling_size_MHz": 900, "highest_NQR_line_MHz": 451}, "Si1": {"Vzz_1e21_V_per_m2": 0.52, "asymmetry": 0.0}, "Si2": {"Vzz_1e21_V_per_m2": -1.75, "asymmetry": 0.1}}}, "ground_state": {"method": "r²SCAN", "program": "dft", "energy_above_hull_meV_per_atom": 38, "magnetic_order": "none"}, "notes_on_the_results": {"notes": ["By Löwdin's projections in the DFT code, Ir1's d orbitals hold 8.09 electrons, and dxy + dx²−y² − (dxz + dyz)/2 − dz² is −0.23, with z along the axis of Vzz; Ir2's d orbitals hold 8.06 electrons, and dxy + dx²−y² − (dxz + dyz)/2 − dz² is −0.18, with z along the axis of Vzz; Ir3's d orbitals hold 8.15 electrons, and dxy + dx²−y² − (dxz + dyz)/2 − dz² is −0.09, with z along the axis of Vzz. These counts move charge from anions to cations, so they compare only between sites with like neighbours, and to about 0.03 electron. A positive imbalance makes Vzz more positive, but uneven p orbitals, which aren't counted, often outweigh it.", "The gradient at Ir1, Ir2 and Ir3 is less sure than the known error says.", "At La, Sc, Si1 and Si2, a coarser mesh of k-points may change the gradient by up to a quarter, or by 0.04 × 10²¹ V/m² where it is small.", "Where the asymmetry is near 1, Vzz's sign and axis say little."]}, "run_times": {"this_property": ["r²SCAN single point with electric field gradients (10 atoms, 2,250 k-points): 2.5 min on 4 vCPUs (Intel Xeon).", "r²SCAN single point with electric field gradients on a coarser k-mesh as a check (10 atoms, 968 k-points): 84 s on 4 vCPUs (Intel Xeon).", "r²SCAN single point (10 atoms, 486 k-points): 31 s on 4 vCPUs (AMD EPYC).", "Together these used 18 vCPU-minutes."]}}